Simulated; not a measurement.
{"formula": "Sr2Pd3Sb2", "space_group": "P2_1/c", "property": "relaxed structure and formation energy", "method": {"name": "r²SCAN+rVV10", "program": "dft"}, "notes": ["A learned potential took the relaxation's first steps, and DFT finished it. No distortion of lower symmetry was looked for, except any that an order of spins or orbitals brings, so the crystal may be unstable against one.", "The values with spin–orbit coupling rest on a further run, with no atom moved. All the others leave it out.", "The hull is built from a list of measured and predicted phases of these elements, in the same method. Most of those were relaxed by a learned potential and then loosely by DFT, which in a few left the potential's cell as it was.", "In our tests the cohesive energies of 22 transition metals missed by 0.4 eV per atom on average, and a compound carries its elements' errors in proportion.", "The states at the Fermi level are averaged over about 0.1 eV.", "A label such as Pd1 counts that element's sites, in the structure's order.", "The formation energy is relative to fcc Sr (ferromagnetic in r²SCAN+rVV10, unlike the real metal; the moments lower that metal by about 8 meV per Sr atom), fcc Pd (ferromagnetic in r²SCAN+rVV10, unlike the real metal; the moments lower that metal by about 10 meV per Pd atom) and rhombohedral Sb.", "Our list of phases has no other structure of this formula, so none was compared."], "values": {"formation_energy_eV_per_atom": -0.814, "energy_above_hull_meV_per_atom": 98, "cohesive_energy_eV_per_atom": 4.07, "band_gap_eV": 0.0, "states_at_fermi_level_per_eV_per_atom": 0.16, "unenhanced_sommerfeld_coefficient_mJ_per_K2_per_mol_of_atoms": 0.37, "density_g_per_cm3": 6.97, "volume_Å3_per_atom": 25.13, "magnetic_order": "none", "formation_energy_with_spin_orbit_eV_per_atom": -0.81, "band_gap_with_spin_orbit_eV": 0.0, "states_at_fermi_level_with_spin_orbit_per_eV_per_atom": 0.16, "dimensions_of_bonding": 3, "is_polar": false, "nearest_neighbours_Å": {"Pd–Sb": 2.59, "Sr–Pd": 3.06}, "neighbours": {"Sr": "6 Pd at 3.06 to 3.80 Å, 5 Sb at 3.35 to 3.72 Å and 1 Sr at 3.95 Å", "Pd1": "2 Sb at 2.59 Å (180° apart), 2 Pd at 2.91 Å and 4 Sr (2 at 3.08 and 2 at 3.36 Å)", "Pd2": "3 Sb (1 at 2.59, 1 at 2.70 and 1 at 2.73 Å), 2 Pd at 2.72 and 2.91 Å and 4 Sr at 3.06 to 3.80 Å", "Sb": "4 Pd (2 at 2.59, 1 at 2.70 and 1 at 2.73 Å) and 5 Sr at 3.35 to 3.72 Å"}, "shortest_distances_of_other_pairs_Å": {"Sb–Sb": 3.85}, "lowest_mixture_of_other_formulas": [{"formula": "SrPd2Sb", "space_group": "Pna2_1", "share_of_atoms": 0.571, "formation_energy_eV_per_atom": -0.847, "structure_is_by_analogy": true}, {"formula": "SrPdSb", "space_group": "P-6m2", "share_of_atoms": 0.429, "formation_energy_eV_per_atom": -1.0, "structure_is_by_analogy": true}], "energy_above_that_mixture_meV_per_atom": 98}, "structure": {"cell": {"a": 6.446, "b": 8.347, "c": 7.637, "beta": 121.11}, "sites": [["Sr", "4e", 0.1879, 0.1439, 0.4276], ["Pd", "2a", 0, 0, 0], ["Pd", "4e", 0.4898, 0.5706, 0.3352], ["Sb", "4e", 0.3044, 0.7207, 0.5419]], "relaxed_in": "r²SCAN+rVV10", "before_relaxation": {"source": "a calculated one from the Alexandria database", "space_group": "P2_1/c", "cell": {"a": 6.543, "b": 8.413, "c": 7.693, "beta": 120.45}, "sites": [["Sr", "4e", 0.1896, 0.1458, 0.4264], ["Pd", "2a", 0, 0, 0], ["Pd", "4e", 0.4888, 0.5702, 0.3323], ["Sb", "4e", 0.3032, 0.7195, 0.5413]]}}, "notes_on_the_results": {"notes": ["No lower state came from starting with parallel spins.", "It has no gap, as the valence and conduction bands overlap, by at least 0.45 eV.", "With spin–orbit coupling it has no gap, as the valence and conduction bands overlap by at least 0.41 eV. Without it there is none, as they overlap by at least 0.45 eV. The two overlaps come from different k-points, so a change in them needn't all be the coupling's."], "on_the_method": {"known_error": "On compounds with a large volume per atom in our tests, it missed measured formation enthalpies by 0.06 eV per atom and volumes by 1.7% on average. Its competing phases and elements may have used any of our builds. Put on one zero, their energies agreed within 0.13 meV per atom in nine of ten, but about one magnetic run in fifty ended in another state."}}, "run_times": {"relaxation_and_ground_state": ["The learned potential PET-MAD, first guess at the structure, which DFT may not use (14 atoms): 12 s on 4 vCPUs (Intel Xeon).", "r²SCAN+rVV10 single point, 5 runs (14 atoms): from 11 s (36 k-points, spin-polarised) to 26 s (252 k-points) on 16 vCPUs (Intel Xeon), summing to 90 s.", "r²SCAN+rVV10 relaxation (14 atoms, 120 k-points, 7 steps): 43 s on 16 vCPUs (Intel Xeon).", "r²SCAN+rVV10 single point with band energies, 3 runs (14 atoms, 144 k-points): from 13 s (bands at 33 k-points) to 33 s (bands at 204 k-points) on 16 vCPUs (Intel Xeon), summing to 68 s.", "r²SCAN+rVV10 single point with density of states (14 atoms, 60 k-points, 480-point k-mesh for the density of states): 49 s on 16 vCPUs (Intel Xeon).", "r²SCAN+rVV10+SOC single point with density of states (14 atoms, 60 k-points, 480-point k-mesh for the density of states): 9.9 min on 16 vCPUs (Intel Xeon).", "r²SCAN+rVV10+SOC single point with band energies (14 atoms, 60 k-points, bands at 14 k-points): 52 s on 16 vCPUs (Intel Xeon).", "Together these used 4.0 vCPU-hours."]}}